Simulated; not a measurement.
{"formula": "CdZn4Te4Se", "space_group": "Imm2", "property": "point defect", "of": {"defect": "Te vacancy", "site": ["Te", "4d", 0, 0.1029, 0.2845]}, "method": {"name": "HSE06 supercell at one k-point, with the atoms held where r²SCAN+rVV10 left them after a search in PBEsol, and corrected for its size", "program": "VASP 6.6.1, with our DFT code for the band gap and the permittivities, and pydefect 0.10.1 for the correction", "known_error": "Seven anion vacancies' levels were 0.5 eV from measured ones on average."}, "notes": ["Only the nearest neighbours are listed, so longer bonds may be left out.", "The remaining notes are on the crystal's structure and ground state.", "The gap in r²SCAN+rVV10 is typically 20 to 30% too narrow, by our tests.", "With spin–orbit coupling a gap in r²SCAN+rVV10 is usually too narrow, so it needn't be nearer the real one than the gap without."], "caution": "Some of these results are doubtful; see the notes after them.", "structure": {"cell": {"a": 4.304, "b": 21.417, "c": 6.097}, "sites": [["Cd", "2a", 0, 0, 0], ["Zn", "4d", 0, 0.2029, 0.0334], ["Zn", "4d", 0, 0.4032, 0.0313], ["Te", "4d", 0, 0.1029, 0.2845], ["Te", "4d", 0, 0.3027, 0.2844], ["Se", "2b", 0, 0.5, 0.2459]], "relaxed_in": "r²SCAN+rVV10", "starting_structure": "a calculated one, made by putting other elements into a structure from the Materials Project or the Crystallography Open Database and relaxing it with the learned potential PET-OMat"}, "values": {"host_band_gap_eV": 2.03, "stable_charges": [2, 0, -2], "transition_levels": [{"charges": "+2/0", "above_valence_band_eV": 0.88, "below_conduction_band_eV": 1.15}, {"charges": "0/-2", "above_valence_band_eV": 1.75, "below_conduction_band_eV": 0.28}]}, "ground_state": {"method": "r²SCAN+rVV10", "program": "our DFT code", "energy_above_hull_meV_per_atom": 13, "magnetic_order": "none"}, "notes_on_the_results": {"notes": ["Charges from +2 to −2 were calculated, in a supercell of 50 atoms whose images lie 10.5 Å apart. There, at one mean-value k-point, away from Γ, VASP relaxed 14 defect structures with PBEsol, and then, with r²SCAN+rVV10, the best at each charge that the defect held. A relaxation stops, often at its first step in the second functional, once it is predicted to gain under 4 meV more in the first or 8 meV in the second, and that gain is counted. One that runs out of steps may have up to 50 meV left. The size correction (after Kumagai and Oba) uses a static permittivity of 10.3. Of two sites it is on the one that is lowest at a charge of +2, by 0.02 eV in PBEsol. Its other charges were started only there, and on another site its levels may differ.", "VASP then ran HSE06 on five of the defect's structures and on the perfect cell, with the atoms held. Those are the states that were stable in r²SCAN or might become so, and the hybrid hasn't tested any other charge. The valence-band top is the perfect cell's highest level, moved by r²SCAN's step from its k-point to the true top, and the gap of 2.0 eV is HSE06's by our DFT code. These values leave out spin–orbit coupling, which narrows the ground state's gap by 0.23 eV.", "As the Fermi level rises through the gap, the defect's charge goes from +2 to 0, then −2. (+2/0) lies 0.88 eV above the valence-band top and 1.15 eV below the conduction-band bottom. It takes more than one electron at once (negative U), and there the charge +1 lies 0.42 eV higher. (0/−2) lies 1.75 eV above the valence-band top and 0.28 eV below the conduction-band bottom. It takes more than one electron at once (negative U), and there the charge −1 lies 0.26 eV higher.", "Counting from the valence-band top, the study from r²SCAN+rVV10's energies, in the same gap, has (+2/0) at 0.72 eV; (0/−2) at 1.60 eV.", "At a charge of +2, its 3 nearest Zn (at first 2.63 Å away) move about 0.6 Å outwards, and its nearest Cd (at first 2.81 Å away) moves about 0.55 Å outwards. At a charge of 0, one Cd atom nearby moves 1.1 Å towards the site, and then has 1 Zn at 2.69 Å, 2 Se at 2.92 Å and 1 Te at 3.11 Å. At a charge of −2, one Cd atom nearby moves 1.0 Å towards the site, and then has 1 Zn at 2.63 Å, 2 Se at 2.89 Å and 1 Te at 3.12 Å.", "That near the conduction-band bottom, and at so high a charge, (0/−2) may not lie in the gap at all, given the error of the correction for the cell's size."]}, "run_times": {"this_property": ["Our DFT code, r²SCAN single point, 2 runs (10 atoms): 8 s (36 k-points) and 19 s (200 k-points) on 4 vCPUs (AMD EPYC 9R45).", "Our DFT code, r²SCAN single point with band energies, 2 runs (10 atoms, 36 k-points): 14 s (bands at 4 k-points) and 42 s (bands at 60 k-points) on 4 vCPUs (Intel Xeon).", "Our DFT code, HSE06 single point (10 atoms, 48 k-points): 87 s on 16 vCPUs (AMD EPYC).", "Our DFT code, r²SCAN single point with band energies (10 atoms, 100 k-points, bands at 4 k-points): 13 s on 4 vCPUs (AMD EPYC).", "Our DFT code, r²SCAN DFPT Γ-point phonons, permittivity and Born charges with their ground state (10 atoms, 64 k-points, 432-point k-mesh for the density and further k-points of its own for the field's response): 2.0 min on 16 vCPUs (AMD EPYC).", "pydefect, finite-size charge corrections, 19 runs: 2 to 3 s each on 4 vCPUs, summing to 45 s.", "Its runs, timed or not, include those on the perfect crystal, and the semilocal search for the defect's structures."]}}